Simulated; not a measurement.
{"formula": "Hf3FeAl12", "space_group": "P4/mmm", "property": "Bader charges", "method": {"name": "r²SCAN, with Bader's analysis of the density", "program": "our DFT code", "known_error": "In our tests on over 100 crystals, our DFT code's and VASP's mean charges of an element differed by 0.01 e in the median, and by about 0.3 e at most, in perchlorates, where our DFT code's match a calculation with all the electrons."}, "notes": ["Sites are numbered by element in the order of the structure's list, and are given only where an element's atoms differ by 0.05 e or more.", "A Bader charge is not an oxidation state: in a salt it's usually smaller, and in an alloy it also counts how the atoms share the space.", "Our own script averages the atoms' charges, and gives any maximum of the density on a bond between two like atoms of a non-metal or metalloid to those atoms.", "Electrons between the atoms, as in an electride, count as an atom's unless the density has a maximum there.", "The values leave out spin–orbit coupling.", "The remaining notes are on the crystal's structure and ground state.", "r²SCAN puts the magnetic metals Cr, Fe and Co too low in energy beside many of their compounds, so one that has been made can seem unstable, most of all where that element is among its competing phases.", "A non-collinear magnetic order, of which none was calculated, may be lower.", "r²SCAN can give a metal moments that are too large, or that the real one lacks, and can choose the wrong order."], "structure": {"cell": {"a": 4.028, "c": 15.836}, "sites": [["Hf", "1a", 0, 0, 0], ["Hf", "2g", 0, 0, 0.258], ["Fe", "1b", 0, 0, 0.5], ["Al", "1c", 0.5, 0.5, 0], ["Al", "1d", 0.5, 0.5, 0.5], ["Al", "2h", 0.5, 0.5, 0.2601], ["Al", "4i", 0, 0.5, 0.1295], ["Al", "4i", 0, 0.5, 0.3914]], "relaxed_in": "r²SCAN", "starting_structure": "a calculated one from the Alexandria database"}, "values": {"mean_charges_e": {"Hf": 0.67, "Fe": -1.1, "Al": -0.08}, "charges_of_unlike_sites_e": {"Al1": -0.23, "Al2": -0.54, "Al3": -0.21, "Al4": -0.25, "Al5": 0.32}, "mean_basin_volumes_Å3": {"Hf": 17.1, "Fe": 17.6, "Al": 15.7}}, "ground_state": {"method": "r²SCAN", "program": "our DFT code", "energy_above_hull_meV_per_atom": 63, "magnetic_order": "antiferromagnetic"}, "run_times": {"this_property": ["Our DFT code, r²SCAN single point with Bader charges (32 atoms, 200 k-points, spin-polarised): 65 s on 16 vCPUs (Intel Xeon)."]}}